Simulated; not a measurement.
{"formula": "CdZn4S5", "space_group": "P3m1", "property": "point defect", "of": {"defect": "S on Cd's site", "site": ["Cd", "1a", 0, 0, 0]}, "method": {"name": "r²SCAN supercell at one k-point, searched from several starting structures in PBEsol, corrected for its size, and set against HSE06's band edges", "program": "VASP 6.6.1, with our DFT code for the band edges and the permittivity, and pydefect 0.10.1 for the correction"}, "notes": ["The remaining notes are on the crystal's structure and ground state.", "The gap in r²SCAN is typically 20 to 30% too narrow, by our tests."], "caution": "Some of these results are doubtful; see the notes after them.", "structure": {"cell": {"a": 3.864, "c": 31.972}, "sites": [["Cd", "1a", 0, 0, 0], ["Cd", "1a", 0, 0, 0.2094], ["Zn", "1a", 0, 0, 0.4092], ["Zn", "1a", 0, 0, 0.6029], ["Zn", "1a", 0, 0, 0.7966], ["Zn", "1b", "1/3", "2/3", 0.1027], ["Zn", "1b", "1/3", "2/3", 0.3123], ["Zn", "1b", "1/3", "2/3", 0.506], ["Zn", "1b", "1/3", "2/3", 0.6998], ["Zn", "1b", "1/3", "2/3", 0.8932], ["S", "1a", 0, 0, 0.0791], ["S", "1a", 0, 0, 0.2885], ["S", "1a", 0, 0, 0.4822], ["S", "1a", 0, 0, 0.676], ["S", "1a", 0, 0, 0.8697], ["S", "1b", "1/3", "2/3", 0.1754], ["S", "1b", "1/3", "2/3", 0.3854], ["S", "1b", "1/3", "2/3", 0.5791], ["S", "1b", "1/3", "2/3", 0.7728], ["S", "1b", "1/3", "2/3", 0.9659]], "relaxed_in": "r²SCAN", "starting_structure": "a calculated one from the Materials Project"}, "values": {"host_band_gap_eV": 2.56, "stable_charges": [2, 1, 0], "further_charges_may_be_stable": true, "transition_levels": [{"charges": "+2/+1", "above_valence_band_eV": 0.23, "below_conduction_band_eV": 2.33}, {"charges": "+1/0", "above_valence_band_eV": 0.72, "below_conduction_band_eV": 1.85}], "formation_energy_with_fermi_level_at_valence_band_top_eV": {"+2": 0.66, "+1": 0.89, "0": 1.61}, "formation_energy_with_fermi_level_in_mid_gap_eV": 1.61, "growth_for_these_energies": {"favours_the_defect": "most", "chemical_potentials_from_elements_at_0_K_eV": {"S": 0.0, "Cd": -1.62}, "in_equilibrium_with": ["the phases into which the crystal would decompose, in its place", "elemental S", "solid CdS from the Materials Project"]}, "opposite_growth": {"chemical_potentials_from_elements_at_0_K_eV": {"S": -1.62, "Cd": 0.0}, "in_equilibrium_with": ["the phases into which the crystal would decompose, in its place", "elemental Cd", "solid CdS from the Materials Project"], "adds_to_formation_energy_eV": 3.24}, "unpaired_electrons": {"+2": 0, "+1": 1, "0": 0}, "capture_of_a_carrier": {"charge_before": 1, "captures": "electron", "zero_phonon_line_eV": 1.85, "relaxation_energy_eV": 0.62, "mean_phonon_energy_meV": 30, "huang_rhys_factor": 20.4, "classical_barrier_to_nonradiative_capture_eV": 0.61, "emission_peak_if_radiative_eV": 1.23, "emission_width_at_300_K_eV": 0.44}}, "ground_state": {"method": "r²SCAN", "program": "our DFT code", "energy_above_hull_meV_per_atom": 23, "magnetic_order": "none"}, "notes_on_the_results": {"notes": ["Charges from +4 to 0 were calculated, in a supercell of 180 atoms whose images lie 11.6 Å apart. There, at one mean-value k-point, away from Γ, VASP relaxed 20 defect structures with PBEsol, and then, with r²SCAN, the best at each charge that the defect held. A relaxation stops, often at its first step in the second functional, once it is predicted to gain under 4 meV more in the first or 8 meV in the second, and that gain is counted. One that runs out of steps may have up to 50 meV left. The size correction (after Kumagai and Oba) uses a static permittivity of 8.5 to 8.8 by axis. Of two sites it is on the one that is lowest at a charge of +4, by 0.11 eV in PBEsol. Its other charges were started only there, and on another site its levels may differ.", "Aligned by the mean electrostatic potential, HSE06's valence-band top lies 0.41 eV below r²SCAN's, and its conduction-band bottom 0.21 eV above r²SCAN's, whose gap is 1.95 eV with the supercell's settings. Unless it is said below, a deep level stays put while those edges move, so its depth changes by that edge's shift.", "At a charge of +2, it has 3 S at 2.09 Å, where Cd had 4 S at 2.48 to 2.53 Å (of which 1 S is now 3.04 Å away), and lies 0.5 Å off the site. At a charge of +1, with one unpaired electron and 72% of the atoms' spin on two S, it has 3 S at 2.07 to 2.56 Å, where Cd had 4 S at 2.48 to 2.53 Å (of which 1 S is now 3.16 Å away), and lies 0.6 Å off the site. At a charge of 0, it has 3 S at 2.14 to 2.58 Å, where Cd had 4 S at 2.48 to 2.53 Å (of which 1 S is now 3.42 Å away), and lies 0.9 Å off the site.", "These energies put the crystal 23 meV per atom above its competing phases of other formulas, which is within the functional's error, so it is taken as level with them, which narrows the chemical potentials' range or fixes them.", "At a charge of +1 the defect can capture an electron from the conduction-band bottom, which frees 1.85 eV. The atoms then move, by 3.6 amu^½ Å in mass-weighted distance, and give 0.62 eV to phonons, so the emission peaks at 1.23 eV. Of that relaxation, 0.04 eV is the correction for the cell's size, mostly for the ions' polarisation beyond it. The motion and its forces are only those within the cell. By the forces that set off that motion, the phonons' mean energy is 30 meV, and so the Huang–Rhys factor is 20. That makes the band 0.32 eV wide at half its height in the cold, and 0.44 eV at 300 K. The two states' parabolas cross 0.61 eV up, which is the classical barrier to capture without light. Any error in HSE06's gap passes into these energies. Stiff modes rule the phonons' mean energy, so the Huang–Rhys factor is a lower bound. In our tests in GaN, this method's emission peaks were 0.15 to 0.9 eV too low.", "No run was made at a negative charge, since the search stops where PBEsol shows no level of the defect's own for more electrons, so such a state isn't ruled out. That near the valence-band top, and at so high a charge, (+2/+1) may not lie in the gap at all, given the error of the correction for the cell's size.", "The level (+2/+1) lies inside r²SCAN's own valence band, and would leave the gap if it moved with that edge to HSE06's. Only the nearest neighbours are listed, so longer bonds may be left out. HSE06 often makes so wide a gap too narrow, by a few tenths of an eV or, in the widest, by over 2 eV, so levels may lie further from one edge or both than is given, and one just inside the true gap may be missed. The edges' error also passes into the formation energies of charged states, and of those with a shallow or localised carrier."], "on_the_method": {"known_error": "This sort of defect wasn't checked systematically, but donors' levels deeper than 0.1 eV were 0.4 eV from measured ones on average, and anion vacancies' 0.6 eV; formation energies were 0.5 eV off for Schottky and Frenkel pairs, nearly all in halides, and a like calculation of neutral oxygen vacancies was 0.8 eV off."}}, "run_times": {"this_property": ["Our DFT code, r²SCAN single point (20 atoms, 36 k-points): 11 s on 4 vCPUs (Intel Xeon 6975P-C).", "Our DFT code, HSE06 single point (20 atoms, 36 k-points): 73 s on 16 vCPUs (AMD EPYC).", "Our DFT code, r²SCAN single point with band energies (20 atoms, 64 k-points, bands at 4 k-points): 19 s on 4 vCPUs (AMD EPYC).", "Our DFT code, r²SCAN DFPT Γ-point phonons, permittivity and Born charges with their ground state (20 atoms, 49 k-points, further k-points of its own for the field's response): 2.2 min on 16 vCPUs (AMD EPYC).", "pydefect, finite-size charge corrections, 18 runs: 2 to 5 s each on 4 vCPUs, summing to 64 s.", "Its runs, timed or not, include those on the perfect crystal, and any on an element, but not those behind its hull of competing phases."]}}